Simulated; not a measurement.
{"formula": "CaMg3GeN4", "space_group": "Cm", "property": "point defect", "of": {"defect": "interstitial H"}, "method": {"name": "HSE06 supercell at one k-point, with the atoms held where r²SCAN left them after a search in PBEsol, and corrected for its size", "program": "VASP 6.6.1, with our DFT code for the band gap and the permittivities, and pydefect 0.10.1 for the correction", "known_error": "Hydrogen's levels were 0.09 eV from measured ones on average in eight semiconductors."}, "notes": ["Charges from +1 to −1 were calculated, in a supercell of 72 atoms whose images lie 10.6 Å apart. There, at one mean-value k-point, away from Γ, VASP relaxed eleven defect structures with PBEsol, and then, with r²SCAN, the best at each charge that the defect held. A relaxation stops, often at its first step in the second functional, once it is predicted to gain under 4 meV more in the first or 8 meV in the second, and that gain is counted. One that runs out of steps may have up to 50 meV left. The size correction (after Kumagai and Oba) uses a static permittivity of 10.5 to 15.8 by axis.", "Only its likeliest places were calculated, so a lower one may have been missed. Only the nearest neighbours are listed, so longer bonds may be left out.", "The remaining notes are on the crystal's structure and ground state.", "The gap in r²SCAN is typically 20 to 30% too narrow, by our tests."], "caution": "Some of these results are doubtful; see the notes after them.", "values": {"host_band_gap_eV": 2.32, "stable_charges": null, "transition_levels": [{"charges": "+1/-1", "above_valence_band_eV": null, "below_conduction_band_eV": null}]}, "structure": {"cell": {"a": 11.378, "b": 3.296, "c": 8.249, "beta": 131.99}, "sites": [["Ca", "2a", 0, 0, 0], ["Mg", "2a", 0.1413, 0, 0.7886], ["Mg", "2a", 0.3381, 0, 0.5367], ["Mg", "2a", 0.7895, 0, 0.152], ["Ge", "2a", 0.5856, 0, 0.3785], ["N", "2a", 0.1395, 0, 0.5378], ["N", "2a", 0.3815, 0, 0.1127], ["N", "2a", 0.5566, 0, 0.8377], ["N", "2a", 0.7257, 0, 0.333]], "relaxed_in": "r²SCAN", "starting_structure": "a calculated one, made by putting other elements into a structure from the Materials Project or the Crystallography Open Database and relaxing it with the learned potential PET-OMat"}, "ground_state": {"method": "r²SCAN", "program": "our DFT code", "energy_above_hull_meV_per_atom": 47, "magnetic_order": "none"}, "notes_on_the_results": {"notes": ["VASP then ran HSE06 on two of the defect's structures and on the perfect cell, with the atoms held. Those are the states that were stable in r²SCAN or might become so, and the hybrid hasn't tested any other charge. The valence-band top is the perfect cell's highest level, moved by r²SCAN's step from its k-point to the true top, and the gap of 2.3 eV is HSE06's by our DFT code.", "As the Fermi level rises through the gap, the defect's charge seems to go from +1 to −1. (+1/−1) isn't settled: at a charge of 0, the search for a trapped electron found only one that has at most a quarter of its orbital on any one atom, and whose depth this method can't give. Whatever that state's energy, the charges +1 and −1 cross 2.08 eV above the valence-band top and 0.24 eV below the conduction-band bottom, so the donor level is at least that deep. The charge of −1 may not be stable at all, since the state at a charge of 0 may lie lower.", "Counting from the valence-band top, the study from r²SCAN's energies, in the same gap, has (+1/−1) unsettled at 2.03 eV.", "At a charge of +1, it has 1 N at 1.03 Å. At a charge of −1, it has 1 Ge at 1.68 Å and 1 Mg at 1.91 Å.", "The remaining notes are on the crystal's structure and ground state.", "The crystal lies 47 meV per atom above another structure of this formula, one built by analogy with a form of CaMg₃SiN₄, in space group I4_1/a."]}, "run_times": {"this_property": ["Our DFT code, r²SCAN single point (9 atoms, 81 k-points): 13 s on 4 vCPUs (Intel Xeon).", "Our DFT code, HSE06 single point with band energies (9 atoms, 81 k-points, bands at 2 k-points): 62 s on 16 vCPUs (Intel Xeon).", "Our DFT code, r²SCAN single point with band energies (9 atoms, 192 k-points, bands at 4 k-points): 18 s on 4 vCPUs (Intel Xeon).", "Our DFT code, r²SCAN DFPT Γ-point phonons, permittivity and Born charges with their ground state (9 atoms, 144 k-points, further k-points of its own for the field's response): 4.3 min on 4 vCPUs (Intel Xeon Platinum 8259CL).", "pydefect, finite-size charge corrections, 16 runs: 2 to 3 s each on 4 vCPUs, summing to 35 s.", "Its runs, timed or not, include those on the perfect crystal, and the semilocal search for the defect's structures."]}}